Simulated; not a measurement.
{"material": "amorphous Nb₀.₇B₀.₃O₂.₂ on GaN", "family": "amorphous insulators on GaN and silicon carbide", "design": {"channel": "GaN", "host": "Nb", "guest": "B", "share": 0.3, "nitrogen": 0}, "what": "band alignment of amorphous Nb₀.₇B₀.₃O₂.₂ on GaN(0001)", "method": "The line-up is the mean of 10 stacks in r²SCAN, and the insulator's edges are the median of 6 vibrating cells in dielectric-dependent PBE0. All were quenched with the learned potential PET-MAD. The channel's edges are HSE06's, with spin–orbit coupling. The code is our DFT code, but for the channel's lattice and spin–orbit shift and the permittivity, which are VASP's. The interfaces are abrupt, with no interlayer. A stack has a gap if r²SCAN gives it over 0.3 eV at its one k-point. The others are averaged in, and the barriers are unsound if they are the majority. VASP is version 6.6.1, in our patched build r9 for the channel, and our patched build r10 for the permittivity. Stacks and cells of the glass are tested by their structures, with limits of our own, and those that fail are left out of the means. A stack fails if no chain of bonds leads through its insulator, if it holds a molecule of N₂, or if it partly crystallised. A cell of the glass fails for either of the last two reasons, and also counts as partly crystallised if neighbouring cations' bond-order vectors q₆ overlap by over 0.5 on average. One with a bond between two anions is also run in r²SCAN on 2×2×2 k-points, and fails unless it has a gap of at least 0.5 eV there. Any that fail several tests are counted under only one. The method's own check against measurements was made without these tests. In 1 of the 6 cells of the glass that count, the relaxation stopped with a force of over 0.1 eV/Å left. The largest is 0.10 eV/Å. In 3 of the 6 cells of the glass that count, the conduction edge passes over a different number of empty levels in the snapshot than at rest, so its shift with the vibrations is partly a change of level. PET-MAD gives forces in two ways, as the gradient of its energy and by a quicker direct prediction, which needn't agree with it. The glass alone was quenched with the gradient. The stacks, and the glasses in the method's own check against measurements, were quenched with the direct forces. On average, the middles of the stacks' films are 80% as dense as the glass. The optical permittivity is from r²SCAN in VASP.", "check_against_measurements": {"summary": "Barriers for holes were compared with 18 photoemission values from three groups, mostly of simple oxides on GaN. A change of insulator within one group's values was 0.63 eV off, against 1.03 eV for predicting no change, but among the metal oxides alone it was hardly better than predicting no change. Barriers for electrons failed the same check (1.6 eV off, no better than no change), and oxynitrides, the interface's own dipole and the other properties are unchecked.", "properties": {"barrier for holes": {"bar": "missed, with an error in a change of 0.63 eV, where 0.5 was allowed and predicting no change gives 1.03", "least_change_taken_as_resolved": "0.65 eV"}}, "failed": {"barrier for electrons": "an error in a change of 1.63 eV, against a bar of 0.50 and 1.60 for predicting no change"}}, "known_limit": "Against 12 measured cases on GaN and SiC, ten of this method's conduction edges were within about 0.8 eV, as often high as low. MgO's was about 3 eV too low, and that of an oxide of Al and Ti 1.5 eV too high. So a change in the barrier for electrons between insulators was no better than predicting none.", "caveats": ["By our own rule, a cell is partly crystallised if its cations' strongest Bragg peak is over half a perfect crystal's. Glassy ones have 0.15 to 0.4 of it, and some lie between.", "The hybrid's gaps of these glasses can miss those of real films by about 2 eV either way. Silica's is 9.9 eV against a measured 8.9 (Afanas'ev and Stesmans, 2000), and MgO's barriers on GaN are 2.3 eV for holes and 0.1 for electrons, against a measured 1.2 and 2.8 (Supardan and colleagues, 2019)."], "percent_of_stacks_with_a_gap": 100.0, "channel_gap_ev": 3.154, "values": {"electron_barrier_ev": 0.776, "hole_barrier_ev": 1.506, "insulator_gap_ev": 5.437, "density_g_cm3": 3.275, "optical_permittivity": 3.493}, "standard_errors_of_sampling": {"electron_barrier_ev": 0.158, "hole_barrier_ev": 0.153, "insulator_gap_ev": 0.066, "density_g_cm3": 0.03, "optical_permittivity": 0.041}, "tests_of_the_structures": {"stacks": {"calculated": 10, "passed": 10}, "cells_of_the_glass": {"calculated": 6, "passed": 6}}, "definitions": "The barrier for holes is the channel's valence edge less the insulator's, and that for electrons is the insulator's conduction edge less the channel's. By our own rule, the glass's valence edge passes over one filled level for every 20 anions, which in oxides usually puts it 0.2 to 0.7 eV under the highest, and with nitrogen can put it further. Its conduction edge passes over up to as many empty levels that are spread over fewer than ten atoms.", "run_times": ["r²SCAN and HSE06 on the channel's crystal in our DFT code (4 atoms): 11 s on 16 vCPUs (Intel Xeon).", "melt and quench of the insulator on the channel with PET-MAD, 10 runs (286 atoms): 765 to 1,437 s each on 16 vCPUs (AMD EPYC, Intel Xeon).", "r²SCAN relaxation of the stack in our DFT code, 10 runs (376 atoms): 682 to 1,207 s each on 16 vCPUs (Intel Xeon).", "melt, quench and vibrations of the glass with PET-MAD, on its energy's gradient, 6 runs (109 atoms): 3,939 to 4,280 s each on 4 vCPUs (AMD EPYC).", "r²SCAN relaxation of the glass in our DFT code, 6 runs (109 atoms): 266 to 887 s each on 16 vCPUs (AMD EPYC, Intel Xeon).", "levels of the glass in our DFT code, once with HSE06 and twice with dielectric-dependent PBE0, 6 runs (109 atoms): 284 to 439 s each on 16 vCPUs (AMD EPYC)."]}